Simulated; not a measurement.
{"formula": "NaMnVO4", "space_group": "Pnma", "property": "lattice thermal conductivity", "of": {"temperature_K": 600}, "method": {"name": "the phonons' Boltzmann equation with three-phonon, four-phonon and isotope scattering but none by spins, and wave-like tunnelling between branches, on forces from r²SCAN+U", "program": "The DFT code, phono3py 4.13 and FourPhonon 1.3, with our own scripts for the force constants", "known_error": "In our tests near 300 K, some in PBEsol, crystals that were too anharmonic for this method or had imaginary modes came out at 0.3 to 4 times the measured value."}, "notes": ["An element's sites are numbered in the order in which the structure lists them.", "Wavevectors q are in the reciprocal axes of the conventional cell.", "The remaining notes are on the crystal's structure and ground state.", "In our tests on oxides of divalent Mn or Ni, the gap in r²SCAN with a U was mostly too narrow, by up to 1.8 eV.", "r²SCAN+U can choose the wrong magnetic order, or give one to a crystal that really has none."], "caution": "Some of these results are doubtful; see the notes after them.", "values": {"conductivity_W_per_m_K": null}, "structure": {"cell": {"a": 9.549, "b": 6.856, "c": 5.29}, "sites": [["Na", "4c", 0.1472, 0.25, 0.4859], ["Mn", "4a", 0, 0, 0], ["V", "4c", 0.3199, 0.25, 0.9801], ["O", "4c", 0.1375, 0.25, 0.9396], ["O", "4c", 0.3774, 0.25, 0.2911], ["O", "8d", 0.1149, 0.5535, 0.3265]], "relaxed_in": "r²SCAN+U (U = 1.7 eV on Mn and 1 eV on V)", "starting_structure": "a measured one from the Crystallography Open Database"}, "ground_state": {"method": "r²SCAN+U", "program": "dft", "energy_above_hull_meV_per_atom": 0, "magnetic_order": "antiferromagnetic"}, "notes_on_the_results": {"notes": ["The conductivity isn't settled, since at 600 K the calculated widths of its phonons are on average 26.9% of their frequencies, counting none as over 100%, and we trust this perturbation theory only up to 8%. Without four-phonon scattering, whose calculated rates are unsure once they are so high, the mean width would be 16.8%. The fitted force constants give no imaginary phonon.", "The solution itself came to 1.03 W/(m K), as a mean over directions. That and the figures below may be far off, and count as no values. In our tests, crystals that were too anharmonic mostly came out at 0.4 to 0.9 times their measured conductivities, but CuI at 4 times. The force constants were fitted to the forces in 26 randomly displaced supercells, with Born charges found by perturbation theory with PBEsol+U, on the crystal as relaxed in that, with a U of 3.9 eV on Mn and 2.4 eV on V.", "By direction, the solution came to 0.93 W/(m K) along a, 1.15 along b and 1.02 along c.", "The forces are those of the antiferromagnetic state that was calculated, at 0 K. Its spins then have less symmetry than the crystal, so the fit averages the force constants over their domains, and misses the harmonic forces by 0.1%. Heat that the spins carry is left out, and so is their scattering of phonons. That scattering would lower the lattice's part, above all where the spins are disordered. In our test at 300 K, MnF₂, MnO and MnTe, and NiO and Fe₂O₃ with a U, came out at 0.7 to 1.4 times their measured conductivities, but Cr₂O₃ at 3.4 times.", "The heat capacity is 3.09 MJ/(m³ K). In displacements as large as classical thermal motion's, the cubic forces are 23% of the harmonic ones. The strongest bonds set that figure, which says little of a loosely held atom. Over all the modes, most of which carry little heat, the phonons' widths are on average 26.9% of their frequencies, and would be 16.8% without four-phonon scattering. Four-phonon collisions make 34% of the scattering of those that carry the heat.", "Half of the heat is carried by phonons below 160 cm⁻¹, and nine tenths below 791, in a spectrum that reaches 918 and whose widest gap runs from 445 to 721. Half is carried by free paths of over 0.38 nm, in modes that hold 4.8% of the heat capacity. Half is carried by phonons that are faster than 1.9 km/s, and half by those that live longer than 0.24 ps. These medians follow whichever modes still carry the heat, so more scattering can raise them.", "By frequency, in steps of 100 cm⁻¹ from zero, the shares of the heat are 41, 18, 16, 5, 2, 0, 0, 12 and 6%, with 1% above 900. By branch, counted from the lowest at each wavevector, the first 6 carry 7, 20, 7, 2, 2 and 1%, and the other 78 together 62%.", "These are the 8 modes with the largest shares of the heat on this mesh of 175 wavevectors, each with its number of equivalent wavevectors, its frequency, speed and lifetime, and their joint share: branch 2 at q = (0, 1/5, 1/7), ×4, 44 cm⁻¹, 3.1 km/s, 2.6 ps, 5.0%; branch 2 at q = (1/5, 0, 1/7), ×4, 39 cm⁻¹, 3.2 km/s, 1.9 ps, 3.5%; branch 3 at q = (1/5, 0, 0), ×2, 45 cm⁻¹, 6.3 km/s, 0.83 ps, 2.6%; branch 2 at q = (1/5, 1/5, 0), ×4, 41 cm⁻¹, 3.2 km/s, 1.2 ps, 2.4%; branch 2 at q = (1/5, 0, 0), ×2, 22 cm⁻¹, 3.0 km/s, 3.0 ps, 2.1%; branch 2 at q = (0, 0, 1/7), ×2, 31 cm⁻¹, 3.4 km/s, 1.6 ps, 2.1%; branch 2 at q = (1/5, 1/5, 1/7), ×8, 50 cm⁻¹, 3.1 km/s, 0.50 ps, 1.6%; branch 1 at q = (1/5, 0, 0), ×2, 21 cm⁻¹, 2.9 km/s, 2.3 ps, 1.5%. The modes nearest Γ also stand for the longer waves that the mesh misses, so their shares, and those of the lowest frequencies, depend on the mesh. The four-phonon rates are sampled at random, so the lifetime and share of a mode that is scattered mostly that way can be far off.", "It would be 19% higher without four-phonon scattering, the same with one isotope of each element, and the same by relaxation times, which treat every collision as resisting the flow. Tunnelling between modes gives 77% of it, or 0.80 W/(m K), which is left out of the shares of the heat above. Our own correction for the longest sound waves, which phono3py's mesh samples poorly, gives 2% of the conductivity. In grains of 100 nm, whose walls scatter every phonon, it is 1.03 W/(m K), or 100% as much. That includes 0.80 W/(m K) of tunnelling, which was calculated again with the walls' scattering added to the modes' widths. Of the heat in those grains, tunnelling aside, half is carried below 164 cm⁻¹ and nine tenths below 791, and the lowest three branches carry 32%. With tunnelling, the conductivity within such a grain is 0.93 W/(m K) along a, 1.14 along b and 1.01 along c. Tunnelling isn't calculated again for the mean values without four-phonon scattering and with one isotope of each element, but is held at 0.80 W/(m K).", "By the fitted force constants, the lowest optical mode at Γ is 59 cm⁻¹, with 93% of its kinetic energy on Mn; and the lowest mode of the waves that double the cell, at q = (0, 0, 1/2), is 19 cm⁻¹, with 54% of its kinetic energy on Mn, 24% on O (18% on O3), 12% on Na and 10% on V. Under 40 cm⁻¹ the fit can be off by tens of cm⁻¹, and can hide a weak instability. A mode can be low because its atoms are heavy, so these shares needn't show which atom is held most loosely.", "At 600 K its phonons are strongly damped. Heat then also shifts their frequencies, which is left out, and can change the value by a third or more.", "A separate calculation of its harmonic spectrum, by frozen waves, found no imaginary mode at its own wavevectors."]}, "run_times": {"this_property": ["Drawing of randomly displaced supercells: 4 s on 4 vCPUs (AMD EPYC).", "r²SCAN+U single point, 30 runs (spin-polarised): from 24 s (168 atoms, 2 k-points) to 4.3 min (280 atoms, 4 k-points) on 16 vCPUs (AMD EPYC), summing to 39 min.", "PBEsol+U single point, 2 runs (56 atoms, spin-polarised): 18 s (16 k-points) and 58 s (60 k-points) on 16 vCPUs (AMD EPYC).", "PBEsol+U relaxation (56 atoms, 16 k-points, spin-polarised, 5 steps): 43 s on 16 vCPUs (AMD EPYC).", "PBEsol+U single point with band energies, 3 runs (56 atoms, 60 k-points, spin-polarised): from 74 s (bands at 21 k-points) to 1.8 min (bands at 41 k-points) on 16 vCPUs (AMD EPYC), summing to 4.3 min.", "PBEsol+U DFPT permittivity and Born charges with their ground state (56 atoms, 24 k-points, further k-points of its own for the field's response, spin-polarised): 2.4 min on 16 vCPUs (AMD EPYC).", "phono3py and FourPhonon, phonon Boltzmann transport with three-phonon scattering and randomly sampled four-phonon processes, after a fit of force constants to given forces (28 atoms, 175 three-phonon q-points): 4.9 min on 16 vCPUs (Intel Xeon).", "Together these used 14 vCPU-hours."]}}